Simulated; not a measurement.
{"formula": "Pt12ZnIn3", "space_group": "P4/mmm", "property": "plasma frequency and Fermi velocity", "method": {"name": "r²SCAN", "program": "The DFT code and BoltzTraP2 26.3.1", "known_error": "In our tests on 28 metals, its plasma frequencies missed the measured ones by 13% in the median and were mostly too high, most of all in the magnets Fe and FeSn, at 1.7 and 2.6 times the measured."}, "notes": ["BoltzTraP2 interpolated the bands from 3570 irreducible k-points. The sums over the Fermi surface are at 300 K, without spin–orbit coupling. The plasma frequency is Drude's, unscreened. All electrons are taken to have one mean free path λ, which isn't calculated. Correlations that make electrons heavier are left out."], "structure": {"cell": {"a": 3.991, "c": 15.894}, "sites": [["Pt", "1a", 0, 0, 0], ["Pt", "1b", 0, 0, 0.5], ["Pt", "2g", 0, 0, 0.246], ["Pt", "4i", 0, 0.5, 0.118], ["Pt", "4i", 0, 0.5, 0.3728], ["Zn", "1c", 0.5, 0.5, 0], ["In", "1d", 0.5, 0.5, 0.5], ["In", "2h", 0.5, 0.5, 0.2451]], "relaxed_in": "r²SCAN", "starting_structure": "a calculated one from the Alexandria database"}, "values": {"plasma_frequency_eV": 4.68, "rms_fermi_velocity_1e5_m_per_s": 4.08, "resistivity_times_mean_free_path_1e-16_ohm_m2": 10.2, "lowest_plasma_frequency_eV": 4.18, "highest_plasma_frequency_eV": 4.91, "resistivity_times_mean_free_path_along_best_axis_1e-16_ohm_m2": 9.34, "resistivity_times_mean_free_path_along_worst_axis_1e-16_ohm_m2": 12.7}, "ground_state": {"method": "r²SCAN", "program": "dft", "energy_above_hull_meV_per_atom": 4, "magnetic_order": "none"}, "notes_on_the_results": {"notes": ["The plasma frequency is 4.91 eV in the ab plane and 4.18 along c, with a root mean square of 4.68. On their own k-mesh, these sums have 0.80 states per eV and atom at the Fermi level.", "The resistivity times λ is 9.34 × 10⁻¹⁶ Ω m² in the ab plane and 12.7 along c, with a harmonic mean of 10.2."]}, "run_times": {"this_property": ["r²SCAN single point with band energies, 17 runs (16 atoms, 196 k-points): from 10 s (bands at 40 k-points) to 1.8 min (bands at 320 k-points) on 16 vCPUs, summing to 11 min.", "BoltzTraP2, band interpolation and Boltzmann transport, 5 runs (16 atoms): from 5 s (14 bands, 40 irreducible k-points) to 23 s (14 bands, 1,309 irreducible k-points) on 4 vCPUs (AMD EPYC), summing to 52 s.", "BoltzTraP2, band interpolation and Boltzmann transport (16 atoms, 14 bands, 3,570 irreducible k-points): 79 s on 32 vCPUs (AMD EPYC).", "Together these used 3.8 vCPU-hours."]}}